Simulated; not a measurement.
{"formula": "MnS", "space_group": "Fm-3m", "property": "altermagnetism and spin splitting", "method": {"name": "r²SCAN", "program": "dft", "known_error": "Its classing of a given order agreed with a second analysis for all 137 antiferromagnets in our tests, so it is as sure as the calculated order and structure."}, "notes": ["In the calculated order, spins are opposed in half of the Mn–Mn pairs at 3.65 Å and in all at 5.17 Å. The real crystal's pattern can be another.", "The remaining notes are on the crystal's structure and ground state.", "A real form can lie above another if it is made at high pressure or temperature. DFT can also misrank two forms, as r²SCAN puts rutile above anatase, and hcp Co above bcc.", "The competing phase MnS in space group F-43m has its ions in tetrahedra, and isn't the usual form, which is rock salt.", "r²SCAN can choose the wrong magnetic order, or give one to a crystal that really has none."], "caution": "The crystal's structure or ground state is in some doubt; see the notes after the results.", "values": {"is_altermagnet": false, "largest_spin_moment_within_a_sphere_μB": 4.3}, "measured": ["Measured: ordered moment 4.54 μB (powder, for Mn, 4.2 K, neutron diffraction).", "Measured: ordered moment 5 μB (α, for Mn, low temperature, neutron diffraction)."], "structure": {"cell": {"a": 5.169}, "sites": [["Mn", "4a", 0, 0, 0], ["S", "4b", 0.5, 0.5, 0.5]], "relaxed_in": "r²SCAN", "starting_structure": "a measured one from the Crystallography Open Database"}, "ground_state": {"method": "r²SCAN", "program": "dft", "energy_above_hull_meV_per_atom": 45, "magnetic_order": "antiferromagnetic"}, "notes_on_the_results": {"notes": ["It isn't an altermagnet, since a translation takes one spin's atoms to the other's, which makes the two spins' bands the same at every k-point. None of the orders that were searched is one.", "The remaining notes are on the crystal's structure and ground state.", "The crystal lies 45 meV per atom above another structure of this formula, a measured one (COD 9008854) in space group F-43m.", "In its magnetic order, a distortion strains the crystal by up to 0.4%, which is averaged out in the structure that is given.", "Without a U, the gap in r²SCAN of a compound with moments on an open d shell can be several times too narrow."]}}